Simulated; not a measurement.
{"formula": "CaMgBiI", "space_group": "R-3m", "property": "orbital make-up of the electronic states", "method": {"name": "r²SCAN+rVV10, with Löwdin's projections of the states", "program": "our DFT code", "known_error": "In our tests on 61 crystals, our DFT code and VASP agreed within 0.05 eV on a centre and 1 point on a share nine times in ten, but another choice of orbitals often changes a share by 10 to 60% of itself, and typically moves a centre by 0.1 eV, or by 0.3 for an early metal's d and 0.7 for a metal's p."}, "notes": ["Our DFT code projects the states on free atoms' orbitals, made orthogonal by Löwdin's method, and our own script averages over energy, so counts and shares are approximate.", "A shell's centre is the mean energy of the middle 80% of its filled states, over all its element's atoms, and its marks are the means around their 10% and 90% points. Its count includes its share of the bonds, so a formally empty shell has one too.", "Energies are from the valence-band top, and states are counted down to −17 eV. A shell may have gaps between its marks, so its centre is a mean and needn't be a level. Weight in a distant band can pull a mark far out, and the centre too.", "The shares of the highest filled and the lowest empty state are means over any states that are degenerate with them. Those within 0.3 eV can differ, since a flatter band nearby can outweigh that state.", "The empty d shell of Ca is projected on for the shares, and not for the counts.", "The d shell of Ca is wide enough to take in part of the neighbours' states, so its weight in the filled states can be too high.", "These states are calculated without spin–orbit coupling, which would split Bi 6p and I 5p.", "The remaining notes are on the crystal's structure and ground state.", "Without spin–orbit coupling, the gap in r²SCAN+rVV10 of a compound of Pb, Bi or Po can be far wider than the real one, as it is in PbTe and Bi₂Te₃.", "With spin–orbit coupling a gap in r²SCAN+rVV10 is usually too narrow, so it needn't be nearer the real one than the gap without."], "caution": "Some of these results are doubtful; see the notes after them.", "structure": {"cell": {"a": 4.671, "c": 43.374}, "sites": [["Ca", "6c", 0, 0, 0.0895], ["Mg", "6c", 0, 0, 0.3109], ["Bi", "6c", 0, 0, 0.3793], ["I", "6c", 0, 0, 0.2056]], "relaxed_in": "r²SCAN+rVV10", "starting_structure": "a calculated one from the Alexandria database"}, "values": {"filled_shells": {"Bi 6s": {"electrons_per_atom": 1.8, "centre_eV": -10.39, "lower_mark_eV": -10.7, "upper_mark_eV": -8.9}, "Bi 6p": {"electrons_per_atom": 5.0, "centre_eV": -1.78, "lower_mark_eV": -3.6, "upper_mark_eV": -0.6}, "I 5p": {"electrons_per_atom": 5.7, "centre_eV": -3.0, "lower_mark_eV": -3.8, "upper_mark_eV": -2.2}}, "shares_within_0.3_eV_of_the_valence_band_top_percent": {"Bi 6p": 85, "Ca 3d": 10, "I 5p": 3, "the rest": 2}, "shares_within_0.3_eV_of_the_conduction_band_bottom_percent": {"Ca 3d": 45, "Bi 6p": 4, "I 5p": 1, "Bi 6s": 1, "the rest": 49}, "shares_of_the_highest_filled_state_percent": {"Bi 6p": 86, "Ca 3d": 8, "I 5p": 4, "the rest": 1}, "shares_of_the_lowest_empty_state_percent": {"Ca 3d": 46, "Bi 6p": 3, "I 5p": 1, "Bi 6s": 1, "the rest": 49}}, "ground_state": {"method": "r²SCAN+rVV10", "program": "our DFT code", "energy_above_hull_meV_per_atom": 13, "magnetic_order": "none"}, "notes_on_the_results": {"notes": ["The rest of the states lies in shells that aren't named, such as most elements' outer s, or in no orbital, as between the atoms. At the conduction-band bottom it is so large that the named shells are a poor description. Most metals' empty p shells aren't projected on, so their neighbours' counts and shares take in part of that weight."]}, "run_times": {"this_property": ["Our DFT code, r²SCAN+rVV10 single point with density of states, 2 runs (8 atoms, 6×6×6 k-mesh, 14×14×14 k-mesh for the density of states): 51 to 79 s each on 16 vCPUs (Intel Xeon).", "Of these, the runs added for the analysis of the shells (methods run: r²SCAN+rVV10) used 21 vCPU-minutes.", "Of these, the runs added for the analysis of the band edges (methods run: r²SCAN+rVV10) used 14 vCPU-minutes.", "A calculation may also rest on runs that weren't added for it."]}}